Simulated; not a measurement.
{"formula": "Pd8AlSb2", "space_group": "C2/m", "property": "Bader charges", "method": {"name": "r²SCAN, with Bader's analysis of the density", "program": "our DFT code", "known_error": "In our tests on over 100 crystals, our DFT code's and VASP's mean charges of an element differed by 0.01 e in the median, and by about 0.3 e at most, in perchlorates, where our DFT code's match a calculation with all the electrons."}, "notes": ["Sites are numbered by element in the order of the structure's list, and are given only where an element's atoms differ by 0.05 e or more.", "A Bader charge is not an oxidation state: in a salt it's usually smaller, and in an alloy it also counts how the atoms share the space.", "Our own script averages the atoms' charges, and gives any maximum of the density on a bond between two like atoms of a non-metal or metalloid to those atoms.", "Electrons between the atoms, as in an electride, count as an atom's unless the density has a maximum there.", "The values leave out spin–orbit coupling."], "values": {"mean_charges_e": {"Pd": -0.4, "Al": 1.92, "Sb": 0.62}, "charges_of_unlike_sites_e": {"Pd1": -0.41, "Pd2": -0.42, "Pd3": -0.18, "Pd4": -0.57}, "mean_basin_volumes_Å3": {"Pd": 17.3, "Al": 6.2, "Sb": 17.2}}, "structure": {"cell": {"a": 14.222, "b": 4.252, "c": 6.45, "beta": 113.35}, "sites": [["Pd", "4i", 0.0892, 0, 0.4333], ["Pd", "4i", 0.1669, 0, 0.9365], ["Pd", "4i", 0.3185, 0, 0.7417], ["Pd", "4i", 0.4736, 0, 0.1948], ["Al", "2a", 0, 0, 0], ["Sb", "4i", 0.3223, 0, 0.3304]], "relaxed_in": "r²SCAN", "starting_structure": "a calculated one from the Alexandria database"}, "ground_state": {"method": "r²SCAN", "program": "our DFT code", "energy_above_hull_meV_per_atom": 41, "magnetic_order": "none"}, "run_times": {"this_property": ["Our DFT code, r²SCAN single point with Bader charges (11 atoms, 512 k-points): 30 s on 16 vCPUs (Intel Xeon)."]}}